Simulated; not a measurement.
{"formula": "YTiIr2Ga", "space_group": "I-4m2", "property": "electric field gradients and quadrupole couplings", "method": {"name": "r²SCAN", "program": "dft", "known_error": "These runs use's own PAW data, which differ from the ground state's."}, "notes": ["The gradients are for atoms at rest. Vzz is the tensor's principal value of largest size. A coupling is the size of eQVzz/h, for the isotope's tabulated quadrupole moment Q (Stone, IAEA, INDC(NDS)-0833, 2021).", "Spin–orbit coupling is left out, which can move the gradients at and beside Ir. In our tests it moved some heavy elements' by next to nothing, and Bi's in Bi₂Se₃ by over half."], "caution": "Some of these results are doubtful; see the notes after them.", "values": {"sites": {"Y": {"Vzz_1e21_V_per_m2": 9.09, "asymmetry": 0.0}, "Ti": {"Vzz_1e21_V_per_m2": 0.44, "asymmetry": 0.0, "isotope": "49Ti", "quadrupole_coupling_size_MHz": 2.65, "highest_NQR_line_MHz": 0.568}, "Ir": {"Vzz_1e21_V_per_m2": -35.0, "asymmetry": 0.5, "Vzz_axis": "along c (towards a neighbouring Ir)", "isotope": "191Ir", "quadrupole_coupling_size_MHz": 691, "highest_NQR_line_MHz": 360}, "Ga": {"Vzz_1e21_V_per_m2": 1.37, "asymmetry": 0.0, "isotope": "69Ga", "quadrupole_coupling_size_MHz": 5.67, "highest_NQR_line_MHz": 2.84}}}, "structure": {"cell": {"a": 3.978, "c": 11.594}, "sites": [["Y", "2a", 0, 0, 0], ["Ti", "2c", 0, 0.5, 0.25], ["Ir", "4e", 0, 0, 0.3878], ["Ga", "2d", 0, 0.5, 0.75]], "relaxed_in": "r²SCAN", "starting_structure": "a calculated one from the Alexandria database"}, "ground_state": {"method": "r²SCAN", "program": "dft", "energy_above_hull_meV_per_atom": 58, "magnetic_order": "none"}, "notes_on_the_results": {"notes": ["By Löwdin's projections in the DFT code, Ir's d orbitals hold 8.08 electrons, and dxy + dx²−y² − (dxz + dyz)/2 − dz² is +0.15, with z along the axis of Vzz. These counts move charge from anions to cations, so they compare only between sites with like neighbours, and to about 0.03 electron. A positive imbalance makes Vzz more positive, but uneven p orbitals, which aren't counted, often outweigh it.", "The gradient at Ir is less sure than the known error says.", "At Y, Ti and Ga, a coarser mesh of k-points may change the gradient by up to a quarter, or by 0.04 × 10²¹ V/m² where it is small."]}, "run_times": {"this_property": ["r²SCAN single point with electric field gradients (5 atoms, 4,608 k-points): 50 s on 4 vCPUs (Intel Xeon).", "r²SCAN single point with electric field gradients on a coarser k-mesh as a check (5 atoms, 2,048 k-points): 18 s on 4 vCPUs (Intel Xeon).", "r²SCAN single point (5 atoms, 972 k-points): 26 s on 4 vCPUs (Intel Xeon).", "Together these used 6.3 vCPU-minutes."]}}